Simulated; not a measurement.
{"formula": "Hf3Ti2Al4", "space_group": "C2/m", "property": "relaxed structure and formation energy", "method": {"name": "r²SCAN", "program": "dft", "known_error": "On alloys and other crystals with few anions or none in our tests, it missed measured formation enthalpies by 0.05 eV per atom and volumes by 1.5% on average. Its competing phases and elements may have used any of our builds. Put on one zero, their energies agreed within 0.13 meV per atom in nine of ten, but about one magnetic run in fifty ended in another state."}, "notes": ["A learned potential took the relaxation's first steps, and DFT finished it. No distortion of lower symmetry was looked for, except any that an order of spins or orbitals brings, so the crystal may be unstable against one.", "The values with spin–orbit coupling rest on a further run, with no atom moved. All the others leave it out.", "The hull is built from a list of measured and predicted phases of these elements, in the same method. Most of those were relaxed by a learned potential and then loosely by DFT, which in a few left the potential's cell as it was.", "In our tests the cohesive energies of 22 transition metals missed by 0.4 eV per atom on average, and a compound carries its elements' errors in proportion.", "The states at the Fermi level are averaged over about 0.1 eV.", "A label such as Hf1 counts that element's sites, in the structure's order.", "The formation energy is relative to hcp Hf, ω-Ti (lower in r²SCAN than its usual form) and fcc Al.", "Our list of phases has no other structure of this formula, so none was compared."], "structure": {"cell": {"a": 10.2, "b": 4.48, "c": 8.477, "beta": 122.29}, "sites": [["Hf", "2a", 0, 0, 0], ["Hf", "4i", 0.3417, 0, 0.3252], ["Ti", "4i", 0.3603, 0, 0.691], ["Al", "4i", 0.0506, 0, 0.3841], ["Al", "4i", 0.2935, 0, 0.9552]], "relaxed_in": "r²SCAN", "before_relaxation": {"source": "a calculated one from the Alexandria database", "space_group": "C2/m", "cell": {"a": 10.254, "b": 4.486, "c": 8.509, "beta": 122.31}, "sites": [["Hf", "2a", 0, 0, 0], ["Hf", "4i", 0.3415, 0, 0.3257], ["Ti", "4i", 0.3606, 0, 0.6917], ["Al", "4i", 0.0516, 0, 0.3847], ["Al", "4i", 0.2953, 0, 0.9568]]}}, "values": {"formation_energy_eV_per_atom": -0.346, "energy_above_hull_meV_per_atom": 114, "cohesive_energy_eV_per_atom": 5.1, "band_gap_eV": 0.0, "states_at_fermi_level_per_eV_per_atom": 0.61, "unenhanced_sommerfeld_coefficient_mJ_per_K2_per_mol_of_atoms": 1.43, "density_g_per_cm3": 7.5, "volume_Å3_per_atom": 18.19, "magnetic_order": "none", "formation_energy_with_spin_orbit_eV_per_atom": -0.347, "band_gap_with_spin_orbit_eV": 0.0, "states_at_fermi_level_with_spin_orbit_per_eV_per_atom": 0.61, "dimensions_of_bonding": 3, "is_polar": false, "nearest_neighbours_Å": {"Ti–Al": 2.62, "Al–Al": 2.66, "Hf–Al": 2.9}, "neighbours": {"Hf1": "8 Al (4 at 2.96, 2 at 3.01 and 2 at 3.21 Å), 2 Hf at 3.08 Å and 4 Ti at 3.15 Å", "Hf2": "8 Al at 2.90 to 3.26 Å, 4 Ti (3 at 3.00 and 1 at 3.12 Å) and 2 Hf at 3.00 and 3.08 Å", "Ti": "5 Al (4 at 2.62 to 2.82 and 1 at 3.19 Å) and 6 Hf (3 at 3.00, 1 at 3.12 and 2 at 3.15 Å)", "Al1": "3 Ti (2 at 2.62 and 1 at 2.82 Å), 2 Al at 2.66 and 3.13 Å and 6 Hf at 2.94 to 3.26 Å", "Al2": "3 Al (2 at 2.67 and 1 at 3.13 Å), 2 Ti at 2.67 and 3.19 Å and 6 Hf at 2.90 to 3.21 Å"}, "shortest_distances_of_other_pairs_Å": {"Ti–Ti": 3.57}, "lowest_mixture_of_other_formulas": [{"formula": "Hf2Ti2Al3", "space_group": "P6/mmm", "share_of_atoms": 0.778, "formation_energy_eV_per_atom": -0.457, "structure_is_by_analogy": true}, {"formula": "Hf6Al7", "space_group": "R-3m", "share_of_atoms": 0.144, "formation_energy_eV_per_atom": -0.489, "structure_is_from": "Alexandria"}, {"formula": "Hf4Al3", "space_group": "P6/mmm", "share_of_atoms": 0.078, "formation_energy_eV_per_atom": -0.446, "structure_is_from": "the Materials Project"}], "energy_above_that_mixture_meV_per_atom": 114}, "notes_on_the_results": {"notes": ["No lower state came from starting with parallel or opposed spins."]}, "run_times": {"relaxation_and_ground_state": ["The learned potential PET-MAD, first guess at the structure, which DFT may not use (9 atoms): 13 s on 4 vCPUs (AMD EPYC).", "r²SCAN single point, 3 runs (9 atoms): from 23 s (200 k-points, light settings) to 33 s (60 k-points, spin-polarised) on 4 vCPUs (Intel Xeon), summing to 86 s.", "r²SCAN single point, 9 runs: from 7 s (9 atoms, 200 k-points, spin-polarised, light settings) to 20 s (18 atoms, 120 k-points, spin-polarised, light settings) on 16 vCPUs, summing to 2.0 min.", "r²SCAN relaxation (9 atoms, 240 k-points, 6 steps): 20 s on 16 vCPUs (Intel Xeon).", "r²SCAN single point with band energies (9 atoms, 288 k-points, bands at 404 k-points): 8 s on 16 vCPUs (AMD EPYC).", "r²SCAN single point with density of states (9 atoms, 162 k-points, 1,296-point k-mesh for the density of states): 7 s on 16 vCPUs (AMD EPYC).", "r²SCAN+SOC single point with density of states (9 atoms, 162 k-points, 1,296-point k-mesh for the density of states): 29 s on 16 vCPUs (AMD EPYC).", "Together these used 56 vCPU-minutes."]}}